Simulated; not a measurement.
{"formula": "Ca2OsIO6", "space_group": "C2/m", "property": "refractive index and optical absorption", "method": {"name": "r²SCAN by independent particles, moved to HSE06's gap, without excitons, local fields, phonons or spin–orbit coupling", "program": "dft", "known_error": "We have no test on magnets, and in our tests on 54 other crystals with direct gaps over 1.2 eV, it missed the refractive index measured below the gap by 3% on average."}, "notes": ["Spin–orbit coupling, which is left out, may change the gap and this spectrum.", "The onsets share the error of HSE06's gap. In our one test on a magnet of a 4d or 5d metal HSE06's gap was about 2 eV wider than the measured one, and in 44 magnetic insulators of 3d metals it missed by 0.7 eV on average.", "The remaining notes are on the crystal's structure and ground state.", "The magnetic orders were compared without spin–orbit coupling, which is strong on Os, and can change which is lowest.", "r²SCAN can choose the wrong magnetic order, or give one to a crystal that really has none."], "caution": "Some of these results are doubtful; see the notes after them.", "values": {"refractive_index_at_long_wavelengths": 2.73, "electronic_permittivity": 7.45, "refractive_index_at_589_nm": 2.24, "refractive_index_at_589_nm_by_polarisation": {"at 15° from a": 1.98, "at 44° from c": 2.3, "along b": 3.01}, "birefringence_at_long_wavelengths": 0.842, "birefringence_at_589_nm": 1.026, "abbe_number": null, "onset_of_direct_absorption_at_1_per_μm_eV": 1.3, "onset_above_band_gap_eV": 0.19, "onset_of_direct_absorption_at_10_per_μm_eV": 1.85, "direct_absorption_at_589_nm_per_μm": 18, "efficiency_of_an_ideal_solar_cell_0.5_μm_thick_by_direct_absorption_percent": 24.2}, "structure": {"cell": {"a": 7.173, "b": 8.837, "c": 5.359, "beta": 119.28}, "sites": [["Ca", "4g", 0, 0.2229, 0], ["Os", "2c", 0, 0, 0.5], ["I", "2d", 0, 0.5, 0.5], ["O", "4i", 0.1565, 0, 0.2896], ["O", "8j", 0.1778, 0.1493, 0.7437]], "relaxed_in": "r²SCAN", "starting_structure": "a calculated one from the Open Quantum Materials Database"}, "ground_state": {"method": "r²SCAN", "program": "dft", "energy_above_hull_meV_per_atom": 36, "magnetic_order": "antiferromagnetic"}, "notes_on_the_results": {"notes": ["Every transition is moved up by 0.93 eV, which makes the least direct gap 1.22 eV, as in HSE06. The band gap in HSE06 is 1.10 eV, and without phonons nothing is absorbed between the two.", "The transition across r²SCAN's least direct gap is forbidden or nearly so: its Kane energy 2|p|²/m is under 0.01 eV. The first transition at that point whose mean Kane energy is 1 eV or more lies 3.01 eV higher.", "Some polarisation reaches 1 per μm at 1.27 eV, and at 1.69 eV all of them do, a spread of 0.43 eV. The first polarisation lies at 48° from b and the last at 31° from b, 31° apart. In between, the strongest absorption falls back to 1.4 per μm, at 1.58 eV.", "Up to 8 eV, the mean ε₂, smoothed by 0.1 eV, has peaks of 9.4 at 1.9 eV, 6.9 at 2.7 eV, 10 at 4.2 eV and 4.0 at 6.1 eV.", "Light of 589 nm lies above the direct gap, so the index there is the real part of a complex one, which we haven't tested and which can change fast with the wavelength. The mean index doesn't rise from 656 nm to 486, where it is 4.67 and 3.11, so it has no Abbe number.", "Sunlight (AM1.5G) offers 44.2 mA/cm² above the band gap of 1.10 eV, of which a film 500 nm thick on a mirror, with no reflection at its front, absorbs 32.7 by direct transitions. With only the radiative loss of a perfect absorber with that gap, a film's efficiency would be 24.2%. That is as uncertain as the absorption near the edge.", "The shift exceeds the gap that it corrects, so the strength of the absorption near the edge is uncertain. Where that absorption is strong, the index is uncertain too, even at long wavelengths. In a magnet one shift for all transitions is crude, and those within an ion's own shell, which colour many such crystals, are missing. If p, d or f levels of Os and I form a band edge, spin–orbit coupling mixes them, which can brighten a weak or forbidden transition, though not one that parity forbids, and can shrink the spread between polarisations.", "The remaining notes are on the crystal's structure and ground state.", "The crystal's relaxation began in space group P-1 with 10 atoms in the primitive cell, and ended within 0.03 Å of the higher symmetry of space group C2/m.", "Without a U, the gap in r²SCAN of a compound with moments on an open d shell can be several times too narrow."]}, "run_times": {"this_property": ["HSE06 single point with band energies (20 atoms, 24 k-points, bands at 4 k-points, spin-polarised): 59 s on 16 vCPUs (Intel Xeon).", "r²SCAN single point with independent-particle optics (20 atoms, 384 k-points, 96-point k-mesh for the optics, 182 bands, k·p interpolation between the k-points, spin-polarised): 8.9 min on 16 vCPUs (Intel Xeon).", "r²SCAN single point with independent-particle optics (20 atoms, 384 k-points, 1 k-point for the optics, 54 empty bands, spin-polarised): 1.9 min on 16 vCPUs (Intel Xeon).", "Together these used 3.1 vCPU-hours."]}}